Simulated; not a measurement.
{"formula": "TaNbRu", "space_group": "P3m1", "property": "electric field gradients and quadrupole couplings", "method": {"name": "r²SCAN", "program": "dft", "known_error": "In our tests on 74 crystals, 83 quadrupole couplings of various elements lay typically 10% from the measured ones, and within 25% four times in five, though small ones can be far off."}, "notes": ["The gradients are for atoms at rest. Vzz is the tensor's principal value of largest size. A coupling is the size of eQVzz/h, for the isotope's tabulated quadrupole moment Q (Stone, IAEA, INDC(NDS)-0833, 2021). A site's number counts its element's sites in the structure's order.", "Spin–orbit coupling is left out, which can move the gradients at and beside Ta. In our tests it moved some heavy elements' by next to nothing, and Bi's in Bi₂Se₃ by over half."], "values": {"sites": {"Ta1": {"Vzz_1e21_V_per_m2": 9.36, "asymmetry": 0.0, "isotope": "181Ta", "quadrupole_coupling_size_MHz": 717, "highest_NQR_line_MHz": 154}, "Ta2": {"Vzz_1e21_V_per_m2": -2.24, "asymmetry": 0.0, "isotope": "181Ta", "quadrupole_coupling_size_MHz": 172, "highest_NQR_line_MHz": 36.8}, "Nb1": {"Vzz_1e21_V_per_m2": -0.79, "asymmetry": 0.0, "Vzz_axis": "along c (towards a neighbouring Ta)", "isotope": "93Nb", "quadrupole_coupling_size_MHz": 6.12, "highest_NQR_line_MHz": 1.02}, "Nb2": {"Vzz_1e21_V_per_m2": -1.35, "asymmetry": 0.0, "Vzz_axis": "along c (towards a neighbouring Ru)", "isotope": "93Nb", "quadrupole_coupling_size_MHz": 10.4, "highest_NQR_line_MHz": 1.73}, "Ru1": {"Vzz_1e21_V_per_m2": 0.02}, "Ru2": {"Vzz_1e21_V_per_m2": 0.34, "asymmetry": 0.0, "isotope": "101Ru", "quadrupole_coupling_size_MHz": 3.73, "highest_NQR_line_MHz": 1.12}}}, "structure": {"cell": {"a": 4.511, "c": 5.547}, "sites": [["Ta", "1a", 0, 0, 0], ["Ta", "1b", "1/3", "2/3", 0.3287], ["Nb", "1a", 0, 0, 0.4997], ["Nb", "1c", "2/3", "1/3", 0.6648], ["Ru", "1b", "1/3", "2/3", 0.8386], ["Ru", "1c", "2/3", "1/3", 0.16]], "relaxed_in": "r²SCAN", "starting_structure": "a calculated one from the Open Quantum Materials Database"}, "ground_state": {"method": "r²SCAN", "program": "dft", "energy_above_hull_meV_per_atom": 0, "magnetic_order": "none"}, "notes_on_the_results": {"notes": ["By Löwdin's projections, Nb1's d orbitals hold 4.66 electrons, and dxy + dx²−y² − (dxz + dyz)/2 − dz² is +0.02, with z along the axis of Vzz; Nb2's d orbitals hold 4.18 electrons, and dxy + dx²−y² − (dxz + dyz)/2 − dz² is +0.07, with z along the axis of Vzz. These counts move charge from anions to cations, so they compare only between sites with like neighbours, and to about 0.03 electron. A positive imbalance makes Vzz more positive, but uneven p orbitals, which aren't counted, often outweigh it.", "At Ta1, Ta2, Ru1 and Ru2, a coarser mesh of k-points may change the gradient by up to a quarter, or by 0.04 × 10²¹ V/m² where it is small.", "At Ru1 the asymmetry comes out as 0.00, and 101Ru's coupling and highest NQR line as 0.182 and 0.055 MHz. Only Vzz is given as a value, and it shows only that the gradient is near zero, since in a metal so small a one may be mostly the k-mesh's noise."]}, "run_times": {"this_property": ["r²SCAN single point with electric field gradients (6 atoms, 3,888 k-points): 20 s on 16 vCPUs (AMD EPYC).", "r²SCAN single point with electric field gradients (6 atoms, 2,304 k-points): 43 s on 4 vCPUs (AMD EPYC).", "r²SCAN single point (6 atoms, 972 k-points): 23 s on 4 vCPUs (AMD EPYC).", "Together these used 9.7 vCPU-minutes."]}}